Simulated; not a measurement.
{"property": "capture of carriers at a defect's level", "host": "α-Al₂O₃", "formula": "Al2O3", "space_group": "R-3c", "defect": "Ge on a site of Al", "symbol": "Ge_Al", "level": "(0/-1)", "series": ["Capture at the levels of Ge_Al in α-Al₂O₃", "Capture at the (0/-1) level of Ge_Al in α-Al₂O₃, alone and with a neighbouring defect", "Capture at the (0/-1) level of defects on a site of Al in α-Al₂O₃", "Capture at the (0/-1) level of Ge on a cation's site, in several hosts"], "method": "Every value is calculated by DFT, and not measured, in our plane-wave PAW DFT code. Each is under its method's name: the screened hybrid HSE06; DD-r²SCAN, which is r²SCAN with a share of 1/ε∞ = 0.322 of unscreened exact exchange; the middle-range hybrid HISS; or plain r²SCAN, whose gap is too narrow. The cell has 190 sites, on r²SCAN's lattice, with one mean-value k-point and smooth cutoffs centred on 510 eV (HSE06 and HISS) and 540 eV (DD-r²SCAN and r²SCAN). Each charge's start came from a search of many sites, shapes and spins in r²SCAN and HSE06, on an earlier build. HSE06 relaxed those starts. To find two states that a downhill path joins, one charge's structure is then given the other charge and relaxed. Each method relaxed both states at those spins, and followed each along the line through the minima, with closed shells kept unpolarised. Lower electronic states were searched for at both minima's structures, and not at the other points. The points take a looser SCF tolerance than the default, which moved a test's energy by under 0.2 meV. Where the carrier leaves its orbital on the defect, the difference of the two curves is extended as a straight line. Levels have Kumagai and Oba's correction (Phys. Rev. B 89, 195205), and count from that method's own band edges. The ions beyond the cell are added, as a second vibration that a point charge displaces, to the relaxation energies, Huang–Rhys factors, light, barriers and cross-sections. Cross-sections follow Alkauskas, Yan and Van de Walle (Phys. Rev. B 90, 075202), on each method's anharmonic curves. All take HSE06's electron–phonon coupling with the bands within 26 meV of the edge, uncorrected for the cell's charge, and a point charge's Sommerfeld factor at HSE06's harmonic mean mass. That analysis is by our own code. There is no spin–orbit coupling, dispersion term, vibrational entropy or narrowing of the gap by vibrations.", "lab_check": {"result": "This kind missed most of the marks that were set before it was compared with measurements. Only its levels passed. The figures are HSE06's, mostly for Si, Ge and GaN, and no gate oxide or silicon nitride was checked.", "levels": "Passed in HSE06 and DD-r²SCAN, and missed in the other two. 55 of 57 were found, and missed by 0.13 eV on average (10% of the gap), and by up to 0.67. DD-r²SCAN's missed by 0.13, HISS's by 0.18 and r²SCAN's by 0.28. Differences within a host missed by 0.14 eV, which is 90% of their mean size, though those over 0.2 eV had the right sign in 93% of pairs. The only three in oxides (Ga₂O₃ and ZnO) were all about 0.4 eV too shallow (34 to 71% of their depth). HSE06's gaps of GaN and AlN are 8% too narrow, and the other hybrids' 5 to 16% too wide. Oxides' gaps may be further off.", "relaxation_energies": "Missed. 20 were too large by 0.17 eV on average (53% of the measured mean), as an offset and not a factor, and the other hybrids' were larger still. In GaN about 0.07 eV of that comes from how the measured ones are defined. Changes within a host were good to 28%, and those over 0.1 eV had the right sign in 96% of pairs. Ten phonon energies were 37% too low, largely as they leave out the ions beyond the cell.", "light": "Missed. All 16 energies were too low, by 0.45 eV on average (17%; DD-r²SCAN's missed by 12% and HISS's by 11%) and by up to 1.3 in ZnO, though changes over 0.2 eV within a host all had the right sign. Ten widths in GaN were within 11% on average, but their order was unreliable.", "cross_sections": "Missed badly. 30 of 44 got a value. The 16 that release under three times their relaxation energy were off by a median factor of 10, and by up to 10⁵. The other 14 were off by a median factor of about 6,000, and by up to 10¹⁰ or more, nearly all too low, as were all 7 at attractive centres.", "barriers": "Missed. The cross-sections' own had a value for only 11, which missed by 0.02 eV on average, or as much as their size. Of the 16 classical barriers on the curves, 8 were under 0.1 eV, and the rest were 0.12 to 2.3 eV. So a high barrier or a small cross-section here doesn't show that the real capture is slow."}, "known_error": "A random sample, of 69 levels of 25 defects, was repeated in HSE06 in a cell about twice as large, at one k-point. In gaps over 2 eV the levels moved by 0.3% of the gap on average, the relaxation energies by 1.5% of their mean and the barriers by 5% of theirs. In narrower gaps those were 1.3%, 7% and 27%, the last mostly in a few cases. Cross-sections typically moved under twofold, but at worst by over 10⁵ (in Ge). By the later, fuller set of those repeats, about one in nine distances between the minima, and one in seven Huang–Rhys factors, moved by 10% or more. Searching 26 crossings in all coordinates changed their barriers by about 20% of their mean, and lowered 5 by over 0.1 eV. In a small cell, VASP's HSE06 repeated 172 sums of the two relaxation energies to 0.3% of their mean in the wider gaps, and to 0.5% in the narrower. In one more it ended in another electronic state, and was 55% higher. A barrier that rests on an extended curve is rough. Searching 61 defects again, with three times the random moves, found a lower state at 7 of their 183 stable charges (4%).", "definitions": "Q is the mass-weighted distance along the straight line from the higher charge's minimum (x = 0) to the lower's (x = 1). A charge's relaxation energy is its energy at the other's structure above its own minimum. Its phonon energy is from the cell's curvature along Q about that minimum, and its Huang–Rhys factor counts the phonons in its relaxation. A barrier on the curves is the least classical energy at which the two states meet, with the carrier at its band's edge. Tunnelling or a crossing off the line can make a real activation energy far lower, and a repulsive centre's field adds to it. Marcus's is (released − λ)²/4λ, for the mean relaxation energy λ, where the two are within twofold. A capture is inverted if it releases more than the final charge's relaxation energy. Light's energies are vertical ones, between the level and that band's edge. They're given where they lie in the gap and both charges keep the carrier on the defect, and don't show that it glows. A width is at half height, for a Gaussian. It takes one vibration along the line for all those in the cell, and so is narrower than they would give wherever soft and stiff ones both take part. A cross-section is for direct capture by many phonons alone, into one final structure, and is the coefficient over √(3kT/m), with the density-of-states mass. It leaves out capture through excited or hydrogen-like states, other vibrations, Auger capture and light, so a real one can be far larger. The carrier is taken to be in its band, though many oxides trap holes by themselves. A host's atom between the sites, with an empty site beside it, has sometimes just swung aside by about 1 Å, with its bonds whole. A small v is a vacancy.", "notes_with_values_in_HSE06_unless_they_name_another_method": ["Some of these results are doubtful; see the notes after them."], "band_gap_eV": {"HSE06": 8.11, "DD-r²SCAN": 10.15, "HISS": 9.45, "r²SCAN": 7.15}, "level_above_valence_band_eV": {"HSE06": 5.26, "DD-r²SCAN": 6.43, "HISS": 5.91, "r²SCAN": 4.52}, "distance_between_the_minima_u½Å": {"HSE06": 2.1, "DD-r²SCAN": 2.2, "HISS": 2.14, "r²SCAN": 2.08}, "longest_move_of_an_atom_Å": {"HSE06": 0.17, "DD-r²SCAN": 0.18, "HISS": 0.18, "r²SCAN": 0.17}, "part_of_each_relaxation_energy_from_ions_beyond_the_cell_eV": 0.39, "states": [{"charge": 0, "net_spin_μB": 1, "structure_in_HSE06": "One Ge lies on a 6-fold site of Al, with 6 O at 1.97 to 2.12 Å.", "relaxation_energy_eV": {"HSE06": 1.66, "DD-r²SCAN": 1.78, "HISS": 1.8, "r²SCAN": 1.59}, "phonon_energy_meV": {"HSE06": 51, "DD-r²SCAN": 51, "HISS": 53, "r²SCAN": 50}, "Huang_Rhys_factor": {"HSE06": 29.0, "DD-r²SCAN": 31.0, "HISS": 30.0, "r²SCAN": 28.0}}, {"charge": -1, "net_spin_μB": 0, "structure_in_HSE06": "One Ge lies on a 6-fold site of Al, with 6 O at 2.08 to 2.29 Å.", "relaxation_energy_eV": {"HSE06": 1.78, "DD-r²SCAN": 1.93, "HISS": 1.96, "r²SCAN": 1.71}, "phonon_energy_meV": {"HSE06": 50, "DD-r²SCAN": 50, "HISS": 52, "r²SCAN": 50}, "Huang_Rhys_factor": {"HSE06": 31.0, "DD-r²SCAN": 34.0, "HISS": 34.0, "r²SCAN": 30.0}}], "electron_capture": {"reaction": "Ge_Al(0) + e⁻ → Ge_Al(-1)", "centre": "neutral", "energy_released_eV": {"HSE06": 2.85, "DD-r²SCAN": 3.72, "HISS": 3.53, "r²SCAN": 2.63}, "Marcus's_barrier_eV": {"HSE06": 0.19, "DD-r²SCAN": 0.47, "HISS": 0.36, "r²SCAN": 0.15}, "emitted_light_eV": {"HSE06": 1.08, "DD-r²SCAN": 1.79, "HISS": 1.58, "r²SCAN": 0.92}, "its_width_at_0_K_eV": {"HSE06": 0.79, "DD-r²SCAN": 0.83, "HISS": 0.84}, "absorbed_light_that_frees_the_carrier_eV": {"HSE06": 4.51, "DD-r²SCAN": 5.5, "HISS": 5.34, "r²SCAN": 4.22}, "direct_multiphonon_cross_section_at_300_K_cm²": {"HSE06": 1e-15, "DD-r²SCAN": 7.4e-18, "HISS": 5.1e-17, "r²SCAN": 2.2e-15}, "its_range_among_the_hybrids_in_decades": 2.1, "in_HSE06": {"coupling_eV_per_u½Å": 0.096, "coupling_taken_at": "Ge_Al(-1)", "Sommerfeld_factor_at_300_K": 1.0, "coefficient_at_300_K_cm³_per_s": 2e-08, "cross_section_cm²": {"150 K": 9.1e-16, "450 K": 1.5e-15}, "its_activation_energy_near_300_K_eV": 0.02}}, "hole_capture": {"reaction": "Ge_Al(-1) + h⁺ → Ge_Al(0)", "centre": "attractive", "energy_released_eV": {"HSE06": 5.26, "DD-r²SCAN": 6.43, "HISS": 5.91, "r²SCAN": 4.52}, "barrier_on_the_curves_eV": {"HSE06": "over 2.5", "DD-r²SCAN": "over 2.5", "HISS": "over 2.5"}, "Marcus's_barrier_eV": {"HSE06": 1.83, "DD-r²SCAN": "over 2.5", "HISS": 2.16, "r²SCAN": 1.25}, "emitted_light_eV": {"HSE06": 3.6, "DD-r²SCAN": 4.65, "HISS": 4.11, "r²SCAN": 2.93}, "its_width_at_0_K_eV": {"HSE06": 0.73, "DD-r²SCAN": 0.75, "HISS": 0.77, "r²SCAN": 0.72}, "absorbed_light_that_frees_the_carrier_eV": {"HSE06": 7.04, "DD-r²SCAN": 8.36, "HISS": 7.87, "r²SCAN": 6.23}, "doubts_on_the_cross_section": "In HSE06 the capture releases over three times its relaxation energy, where one vibration gives far too little, and other routes usually take over. An attractive centre often captures much faster through its hydrogen-like states.", "direct_multiphonon_cross_section_at_300_K_cm²": {"HSE06": "under 1e-24", "DD-r²SCAN": "under 1e-24", "HISS": "under 1e-24", "r²SCAN": "under 1e-24"}, "in_HSE06": {"coupling_eV_per_u½Å": 0.044, "coupling_taken_at": "Ge_Al(0)", "Sommerfeld_factor_at_300_K": 15.0}}, "agreement_between_methods": {"the_level_lies": {"in the gap's upper half": "HSE06, DD-r²SCAN, HISS and r²SCAN"}, "the_lower_barrier_on_the_curves_is": {"the electron's": "HSE06, DD-r²SCAN, HISS and r²SCAN"}, "the_electron's_capture_is": {"inverted": "HSE06, DD-r²SCAN, HISS and r²SCAN"}, "the_hole's_capture_is": {"inverted": "HSE06, DD-r²SCAN, HISS and r²SCAN"}, "range_of_λ_among_the_hybrids_as_percent_of_its_mean": 9}, "atoms_in_HSE06": {"orbital_that_takes_the_carrier": "By Löwdin's projections at x = 0.5 and one k-point, which can make like atoms differ, it has 44% on Ge1 (mostly s), 11% on O1 (mostly p), 11% on O2 (mostly p) and 11% on O3 (mostly p), and 1% on the half of the atoms that is furthest from the defect.", "bonds_and_near_distances_that_change_most_Å_from_0_to_-1": ["O5–Ge1 2.116 → 2.290", "O6–Ge1 2.116 → 2.290", "O4–Ge1 2.116 → 2.290", "O1–Ge1 1.967 → 2.076", "O2–Ge1 1.967 → 2.076", "O3–Ge1 1.967 → 2.076"], "columns": "atom | place at x = 0, in Å from the defect's middle | move to x = 1, in Å | moments at x = 0 and 1, in μB | Bader charges likewise", "nearest_atoms": ["Ge1 | 0.00 0.00 0.00 | 0.00 0.00 0.16 | 0.36 0.00 | 1.95 1.42", "O1 | 0.81 1.62 0.76 | 0.08 0.15 0.01 | 0.12 0.00 | -1.60 -1.67", "O2 | -1.81 -0.11 0.76 | -0.17 -0.01 0.01 | 0.12 0.00 | -1.60 -1.67", "O3 | 1.00 -1.51 0.76 | 0.10 -0.14 0.01 | 0.12 0.00 | -1.60 -1.67", "O4 | 1.51 -0.03 -1.49 | 0.04 -0.01 -0.04 | 0.06 0.00 | -1.64 -1.67", "O5 | -0.73 1.32 -1.49 | -0.01 0.04 -0.04 | 0.06 0.00 | -1.64 -1.67", "O6 | -0.78 -1.29 -1.49 | -0.03 -0.03 -0.04 | 0.06 0.00 | -1.64 -1.67"]}, "curves_in_HSE06": {"columns": "x | Q in u½Å | the cell's energy in eV above its own minimum, of Ge_Al(0) | of Ge_Al(-1). Brackets mark a point that the curve leaves out, as one charge's electrons are changing their state there or before it, and a dash one that wasn't obtained.", "points": ["-1.41 | -2.97 | 2.405 | –", "-1.00 | -2.11 | 1.377 | (4.578)", "-0.66 | -1.39 | 0.602 | (3.516)", "-0.32 | -0.68 | 0.145 | 2.382", "0.00 | 0.00 | 0.000 | 1.382", "0.25 | 0.53 | 0.084 | 0.777", "0.50 | 1.05 | 0.329 | 0.343", "0.75 | 1.58 | 0.726 | 0.085", "1.00 | 2.10 | 1.263 | 0.000", "1.32 | 2.78 | 2.136 | 0.135", "1.68 | 3.53 | 3.326 | 0.590", "2.05 | 4.32 | 4.783 | 1.386", "2.46 | 5.19 | 6.552 | 2.582"]}, "host_crystal": {"primitive_cell_Å": ["-4.7596 0.0000 0.0000", "2.3798 -4.1219 0.0000", "-2.3798 1.3740 4.3321"], "supercell_matrix": [[-2, -3, -1], [0, 2, -1], [3, 0, -1]], "nearest_image_Å": 12.7, "means_over_directions_in_r²SCAN": {"optical_permittivity": 3.1, "static_permittivity": 10.1, "mean_longitudinal_optical_phonon_meV": 108}, "masses_of_one_band_and_valley_in_HSE06": {"electron": {"density_of_states": 0.38, "harmonic_mean": 0.38}, "hole": {"density_of_states": 2.1, "harmonic_mean": 0.9}}}, "notes_on_the_results": {"notes_with_values_in_HSE06_unless_they_name_another_method": ["Ge_Al(0) is never the lowest charge (a negative U), by at least 0.35 eV: +1 and -1 are equal at 5.61 eV from the valence band's edge."]}, "run_times": ["HSE06 relaxation and search for lower electronic states in our DFT code, 3 runs (190 atoms): 18 to 22 s each on one H100.", "HSE06 in our DFT code: both charges' relaxations, the points of both curves, and the searches for lower electronic states (190 atoms): 132 s on one H100.", "HSE06 relaxation of the perfect supercell, and band edges in the primitive cell, in our DFT code (190 atoms): 22 s on one H200.", "HSE06 electron–phonon couplings with the band edges in our DFT code (190 atoms): 107 s on one H100.", "DD-r²SCAN in our DFT code: both charges' relaxations, the points of both curves, and the searches for lower electronic states (190 atoms): 188 s on one H100.", "DD-r²SCAN relaxation of the perfect supercell, and band edges in the primitive cell, in our DFT code (190 atoms): 14 s on one H200.", "HISS in our DFT code: both charges' relaxations, the points of both curves, and the searches for lower electronic states (190 atoms): 181 s on one H100.", "HISS relaxation of the perfect supercell, and band edges in the primitive cell, in our DFT code (190 atoms): 28 s on one H200.", "r²SCAN in our DFT code: both charges' relaxations, the points of both curves, and the searches for lower electronic states (190 atoms): 586 s on 32 vCPUs (AMD EPYC 9755).", "r²SCAN relaxation of the perfect supercell, and band edges in the primitive cell, in our DFT code (190 atoms): 12 s on 32 vCPUs (AMD EPYC)."]}